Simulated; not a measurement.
{"formula": "Rb2BaP2O7", "space_group": "R32", "property": "relaxed structure and formation energy", "method": {"name": "r²SCAN", "program": "dft", "known_error": "On oxides and halides in our tests, it missed measured formation enthalpies by 0.07 eV per atom and volumes by 1% on average. Its competing phases and elements may have used any of our builds. Put on one zero, their energies agreed within 0.13 meV per atom in nine of ten, but about one magnetic run in fifty ended in another state."}, "notes": ["A learned potential took the relaxation's first steps, and DFT finished it. No distortion of lower symmetry was looked for, except any that an order of spins or orbitals brings, so the crystal may be unstable against one.", "The hull is built from a list of measured and predicted phases of these elements, in the same method. Most of those were relaxed by a learned potential and then loosely by DFT, which in a few left the potential's cell as it was.", "A label such as O1 counts that element's sites, in the structure's order.", "The formation energy is relative to bcc Rb, bcc Ba, black P (measured enthalpies usually start from red P or else from white P, which lies higher) and O₂ molecules.", "Our list of phases has no other structure of this formula, so none was compared.", "The gap in r²SCAN is typically 20 to 30% too narrow, by our tests."], "values": {"formation_energy_eV_per_atom": -2.648, "energy_above_hull_meV_per_atom": 54, "cohesive_energy_eV_per_atom": 5.16, "band_gap_eV": 4.91, "gap_is_direct": false, "least_direct_gap_eV": 4.93, "density_g_per_cm3": 3.54, "volume_Å3_per_atom": 18.87, "magnetic_order": "none", "dimensions_of_bonding": 3, "is_polar": false, "nearest_neighbours_Å": {"P–O": 1.52, "Ba–O": 2.66, "Rb–O": 2.94}, "neighbours": {"Rb": "12 O (3 at 2.94 and 9 at 3.40 to 3.50 Å)", "Ba": "6 O at 2.66 Å [BaO₆ octahedron, angles 80 to 108°]", "P": "4 O (3 at 1.52 and 1 at 1.61 Å)", "O1": "2 P at 1.61 Å (180° apart)", "O2": "1 P at 1.52 Å, 1 Ba at 2.66 Å and 3 Rb (1 at 2.94, 1 at 3.40 and 1 at 3.44 Å)"}, "shortest_distances_of_other_pairs_Å": {"Rb–P": 3.5, "Rb–Rb": 3.75}, "lowest_mixture_of_other_formulas": [{"formula": "RbBaPO4", "space_group": "Pnma", "share_of_atoms": 0.583, "formation_energy_eV_per_atom": -2.884, "structure_is_from": "the Materials Project"}, {"formula": "RbPO3", "space_group": "P2_1/c", "share_of_atoms": 0.417, "formation_energy_eV_per_atom": -2.446, "structure_is_from": "the Materials Project"}], "energy_above_that_mixture_meV_per_atom": 54}, "structure": {"cell": {"a": 5.898, "c": 22.553}, "sites": [["Rb", "6c", 0, 0, 0.2016], ["Ba", "3a", 0, 0, 0], ["P", "6c", 0, 0, 0.4287], ["O", "3b", 0, 0, 0.5], ["O", "18f", 0.0498, 0.4786, 0.2544]], "relaxed_in": "r²SCAN", "before_relaxation": {"source": "a calculated one from the Alexandria database", "space_group": "R32", "cell": {"a": 6.038, "c": 22.55}, "sites": [["Rb", "6c", 0, 0, 0.2117], ["Ba", "3a", 0, 0, 0], ["P", "6c", 0, 0, 0.4282], ["O", "3b", 0, 0, 0.5], ["O", "18f", 0.0521, 0.4927, 0.2556]]}}, "notes_on_the_results": {"notes": ["Through its 6 O, Ba shares corners with 6 P. Through its 4 O, P shares corners with 3 Ba and 1 P (P–O–P 180°). That count leaves out Rb.", "No moments survive from a start with parallel spins.", "The band gap is indirect, from the zone-boundary point k = (0, 0, 1.5) to Γ. The least direct gap lies at Γ. Here k is in the reciprocal axes of the conventional cell."]}, "run_times": {"relaxation_and_ground_state": ["The learned potential PET-MAD, first guess at the structure, which DFT may not use (12 atoms): 12 s on 4 vCPUs (AMD EPYC).", "r²SCAN single point, 2 runs (12 atoms): 25 s (196 k-points) and 26 s (49 k-points, spin-polarised) on 4 vCPUs (Intel Xeon).", "r²SCAN relaxation (12 atoms, 49 k-points, 10 steps): 28 s on 4 vCPUs (Intel Xeon).", "r²SCAN single point with band energies, 2 runs (12 atoms, 49 k-points): 14 s (bands at 13 k-points) and 25 s (bands at 48 k-points) on 4 vCPUs (Intel Xeon).", "Together these used 8.7 vCPU-minutes."]}}